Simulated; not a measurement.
{"formula": "Ca2MgFeO6", "space_group": "C2/m", "property": "Bader charges", "method": {"name": "r²SCAN+U (U = 2.5 eV on Fe), with Bader's analysis of the density", "program": "our DFT code", "known_error": "In our tests on over 100 crystals, our DFT code's and VASP's mean charges of an element differed by 0.01 e in the median, and by about 0.3 e at most, in perchlorates, where our DFT code's match a calculation with all the electrons."}, "notes": ["A Bader charge is not an oxidation state: in a salt it's usually smaller, and in an alloy it also counts how the atoms share the space.", "Our own script averages the atoms' charges, and gives any maximum of the density on a bond between two like atoms of a non-metal or metalloid to those atoms.", "Electrons between the atoms, as in an electride, count as an atom's unless the density has a maximum there.", "The remaining notes are on the crystal's structure and ground state.", "r²SCAN+U can choose the wrong magnetic order, or give one to a crystal that really has none."], "caution": "The crystal's structure or ground state is in some doubt; see the notes after the results.", "structure": {"cell": {"a": 9.26, "b": 5.334, "c": 5.394, "beta": 125.38}, "sites": [["Ca", "4i", 0.2489, 0, 0.7428], ["Mg", "2a", 0, 0, 0], ["Fe", "2d", 0, 0.5, 0.5], ["O", "4i", 0.2629, 0, 0.1918], ["O", "8j", 0.0377, 0.26, 0.3015]], "relaxed_in": "r²SCAN+U (U = 2.5 eV on Fe)", "starting_structure": "a calculated one from the Alexandria database"}, "values": {"mean_charges_e": {"Ca": 1.62, "Mg": 1.76, "Fe": 2.03, "O": -1.17}, "mean_basin_volumes_Å3": {"Ca": 11.6, "Mg": 4.2, "Fe": 5.9, "O": 12.6}}, "ground_state": {"method": "r²SCAN+U", "program": "our DFT code", "energy_above_hull_meV_per_atom": 109, "magnetic_order": "ferromagnetic"}, "notes_on_the_results": {"notes": ["The remaining notes are on the crystal's structure and ground state.", "The crystal's relaxation began in space group I4/m with 10 atoms in the primitive cell, and didn't keep that symmetry.", "The ground state's Fermi level lies about 0.4 eV below a gap of about 1.0 eV, with 1 hole between them for every 10 atoms.", "The crystal comes out as a metal with its U, which suits insulators: a U favours moments, and an order of charges or orbitals that would open a gap can be missed."]}, "run_times": {"this_property": ["Our DFT code, r²SCAN+U single point with Bader charges (40 atoms, 256 k-points, spin-polarised): 11 min on 16 vCPUs (AMD EPYC)."]}}